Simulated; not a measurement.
{"series": "Knocking atoms off bare Si(100), with buckled dimers (p(2×2)), then modified (added Br: 12 in the cell, or 10.2 per nm²), along the normal", "what_changes": "the kicked atoms", "about": "These values are gathered from the members' own records, and the series may have further members that aren't given here. A pair of members is compared in the methods that have both. The methods disagree on it if two put it in opposite orders, each by more than any stated margin, and it's otherwise too close to tell if one is within that margin. Signs are counted likewise. A percentage is null where the mean size is within the margin. Agreement between methods doesn't show that they're right.", "quantities": [{"quantity": "the least kick that takes it off, in eV", "methods_and_checks": ["Molecular dynamics in r²SCAN in VASP, on few k-points, with each threshold found to within 3%. Where surfaces are compared, each has one site, chosen for its few bonds to the host, and beside a foreign atom if any is. It needn't be the easiest site. A group's atoms all get the same velocity, and the threshold for a recoil of just one of them could be quite different. A sample was searched again in other functionals. Three thresholds in r²SCAN were checked against electron-beam damage. A threshold's largest part is the energy to free an atom, which was checked by 24 elements' cohesive energies, without zero-point or spin–orbit terms. In r²SCAN those are a mean of 0.36 eV (6%) off, and the differences between elements 0.51 eV (25%), of which 94% have the right sign. The three thresholds meet the marks that were set beforehand, but those differences miss theirs, of 20%, so a comparison between elemental solids is rough."], "members": [{"member": "Br from atom 75, with 1 bond to Si", "note": "Br₃Si leaves. Its own record lists doubts.", "r²SCAN": 2.95}, {"member": "SiBr₃ from atom 64, with 1 bond to Si", "r²SCAN": 2.55}]}, {"quantity": "the frozen removal energy, in eV", "methods_and_checks": ["In VASP, on few k-points. The energy to take the kicked atoms far away with every atom frozen, theirs and the slab's, as single points on the r²SCAN structure. The slab and the free atoms are each neutral, and each the lowest that a few starting spins led to. The other methods start from r²SCAN's electronic states, and only rVV10 has long-range dispersion. Nothing relaxes, so it's more than a desorption energy. It can't be measured."], "members": [{"member": "Br from atom 75, with 1 bond to Si", "note": "Its own record lists doubts.", "r²SCAN": 3.55, "r²SCAN+rVV10": 3.68, "PBEsol": 3.77, "RPBE": 3.09, "HSE06": 3.47}, {"member": "SiBr₃ from atom 64, with 1 bond to Si", "r²SCAN": 2.31, "r²SCAN+rVV10": 2.74, "PBEsol": 2.44, "RPBE": 1.52, "HSE06": 2.17}], "agreement": {"margin": 0.1, "all methods": {"on_each_member's_sign": {"agree": 2, "disagree": 0}, "on_each_pair's_order": {"agree": 1, "disagree": 0}}, "r²SCAN+rVV10 against r²SCAN": {"on_each_member's_sign": {"agree": 2, "disagree": 0}, "on_each_pair's_order": {"agree": 1, "disagree": 0}, "mean_difference": 0.28, "mean_absolute_difference_as_percent_of_the_mean_size": 9.6, "mean_absolute_difference_in_changes_between_members_as_percent_of_their_mean_size": 24.2}, "PBEsol against r²SCAN": {"on_each_member's_sign": {"agree": 2, "disagree": 0}, "on_each_pair's_order": {"agree": 1, "disagree": 0}, "mean_difference": 0.175, "mean_absolute_difference_as_percent_of_the_mean_size": 6.0, "mean_absolute_difference_in_changes_between_members_as_percent_of_their_mean_size": 7.3}, "RPBE against r²SCAN": {"on_each_member's_sign": {"agree": 2, "disagree": 0}, "on_each_pair's_order": {"agree": 1, "disagree": 0}, "mean_difference": -0.625, "mean_absolute_difference_as_percent_of_the_mean_size": 21.3, "mean_absolute_difference_in_changes_between_members_as_percent_of_their_mean_size": 26.6}, "HSE06 against r²SCAN": {"on_each_member's_sign": {"agree": 2, "disagree": 0}, "on_each_pair's_order": {"agree": 1, "disagree": 0}, "mean_difference": -0.11, "mean_absolute_difference_as_percent_of_the_mean_size": 3.8, "mean_absolute_difference_in_changes_between_members_as_percent_of_their_mean_size": 4.8}}}]}